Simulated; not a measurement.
{"formula": "Hf3Zr3GeSb2", "space_group": "P-62m", "property": "plasma frequency and Fermi velocity", "method": {"name": "r²SCAN", "program": "The DFT code and BoltzTraP2 26.3.1", "known_error": "In our tests on 28 metals, its plasma frequencies missed the measured ones by 13% in the median and were mostly too high, most of all in the magnets Fe and FeSn, at 1.7 and 2.6 times the measured."}, "notes": ["BoltzTraP2 interpolated the bands from 108 irreducible k-points. The sums over the Fermi surface are at 300 K, without spin–orbit coupling. The plasma frequency is Drude's, unscreened. All electrons are taken to have one mean free path λ, which isn't calculated. Correlations that make electrons heavier are left out."], "values": {"plasma_frequency_eV": 1.78, "rms_fermi_velocity_1e5_m_per_s": 2.83, "resistivity_times_mean_free_path_1e-16_ohm_m2": 48.1, "lowest_plasma_frequency_eV": 1.74, "highest_plasma_frequency_eV": 1.86, "resistivity_times_mean_free_path_along_best_axis_1e-16_ohm_m2": 45.0, "resistivity_times_mean_free_path_along_worst_axis_1e-16_ohm_m2": 49.9}, "structure": {"cell": {"a": 7.549, "c": 3.92}, "sites": [["Hf", "3f", 0.3974, 0, 0], ["Zr", "3g", 0.754, 0, 0.5], ["Ge", "1a", 0, 0, 0], ["Sb", "2d", "1/3", "2/3", 0.5]], "relaxed_in": "r²SCAN", "starting_structure": "a calculated one from the Open Quantum Materials Database"}, "ground_state": {"method": "r²SCAN", "program": "dft", "energy_above_hull_meV_per_atom": 96, "magnetic_order": "none"}, "notes_on_the_results": {"notes": ["The plasma frequency is 1.74 eV in the ab plane and 1.86 along c, with a root mean square of 1.78. On their own k-mesh, these sums have 0.32 states per eV and atom at the Fermi level.", "The resistivity times λ is 49.9 × 10⁻¹⁶ Ω m² in the ab plane and 45.0 along c, with a harmonic mean of 48.1.", "The remaining notes are on the crystal's structure and ground state.", "The crystal lies 96 meV per atom above another structure of this formula, one from OQMD in space group P-62m too but with its atoms arranged differently."]}, "run_times": {"this_property": ["r²SCAN single point with band energies, 2 runs (9 atoms, 270 k-points): 48 s (bands at 49 k-points) and 2.0 min (bands at 108 k-points) on 4 vCPUs (Intel Xeon).", "r²SCAN single point with band energies (9 atoms, 270 k-points, bands at 320 k-points): 34 s on 16 vCPUs (Intel Xeon).", "BoltzTraP2, band interpolation and Boltzmann transport, 2 runs (9 atoms, 7 bands): 3 s (49 irreducible k-points) and 3 s (108 irreducible k-points) on 4 vCPUs (AMD EPYC).", "Together these used 21 vCPU-minutes."]}}